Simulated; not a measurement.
{"formula": "C7H5AgN4", "space_group": "P2_1/c", "property": "band gap", "method": {"name": "HSE06, without phonons or spin–orbit coupling, but for the values that name the coupling", "program": "dft", "known_error": "In our tests on crystals other than halides to which it gave 4 to 6 eV, HSE06 missed 14 measured band gaps by 0.4 eV on average, nearly always too narrow, and 28 edges of absorption by as much, either way."}, "notes": ["Coordinates of k are in the reciprocal axes of the conventional cell."], "structure": {"cell": {"a": 9.99, "b": 6.245, "c": 11.684, "beta": 108.93}, "sites": [["Ag", "4e", 0.0448, 0.144, 0.3485], ["C", "4e", 0.1778, 0.5513, 0.5393], ["C", "4e", 0.2556, 0.0625, 0.1497], ["C", "4e", 0.2857, 0.5453, 0.7601], ["C", "4e", 0.3018, 0.2269, 0.6486], ["C", "4e", 0.3617, 0.0555, 0.3671], ["C", "4e", 0.3793, 0.1271, 0.756], ["C", "4e", 0.41, 0.2357, 0.8655], ["N", "4e", 0.066, 0.6363, 0.3566], ["N", "4e", 0.0833, 0.6904, 0.9236], ["N", "4e", 0.1238, 0.0304, 0.9272], ["N", "4e", 0.1525, 0.7376, 0.0383], ["H", "4e", 0.2491, 0.7082, 0.761], ["H", "4e", 0.2763, 0.1404, 0.5641], ["H", "4e", 0.3833, 0.5302, 0.9518], ["H", "4e", 0.4162, 0.5355, 0.2536], ["H", "4e", 0.4701, 0.1579, 0.9495]], "relaxed_in": "r²SCAN+rVV10", "starting_structure": "a measured one from the Crystallography Open Database"}, "values": {"band_gap_eV": 4.22, "gap_type": "indirect", "valence_top_at": "zone-boundary point k = (0.5, 0, 0)", "conduction_bottom_at": "Γ", "least_direct_gap_eV": 4.38, "least_direct_gap_at": "Γ", "band_gap_with_spin_orbit_eV": 4.18}, "ground_state": {"method": "r²SCAN+rVV10", "program": "dft", "energy_above_hull_meV_per_atom": 290, "band_gap_eV": 3.36, "magnetic_order": "none"}, "notes_on_the_results": {"notes": ["The gap with spin–orbit coupling is HSE06's, less the 0.04 eV that the coupling takes from the gap in r²SCAN on this structure.", "The remaining notes are on the crystal's structure and ground state.", "Its volume ends 6% smaller than in the measured structure from which it began. The calculation leaves out thermal and zero-point expansion."]}, "run_times": {"this_property": ["HSE06 single point with band energies (68 atoms, 12 k-points, bands at 7 k-points): 33 s on 32 vCPUs (AMD EPYC).", "r²SCAN single point, 2 runs (68 atoms): 11 s (18 k-points) and 20 s (60 k-points) on 16 vCPUs (AMD EPYC).", "r²SCAN single point with band energies, 2 runs (68 atoms, 18 k-points): 15 s (bands at 20 k-points) and 24 s (bands at 45 k-points) on 16 vCPUs (AMD EPYC).", "r²SCAN+SOC single point with band energies (68 atoms, 18 k-points, with a search for the band edges over many further k-points): 36 s on 16 vCPUs (AMD EPYC).", "Together these used 46 vCPU-minutes.", "Of these, the runs added for a study of the band edges with spin–orbit coupling (methods run: r²SCAN, r²SCAN+SOC) used 28 vCPU-minutes.", "A calculation may also rest on runs that weren't added for it."]}}